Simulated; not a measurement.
{"material": "amorphous SiO₂/largely crystalline HfO₂ with an oxide layer of 75% Pm and 25% Sn", "family": "dipole layers between amorphous silica and largely crystalline hafnia", "design": {"dopant": "Sn", "codopant": "Pm", "share": 75}, "added_cations_1e14_per_cm2": {"Pm": 5.44, "Sn": 1.81}, "method": "Learned potentials made this structure. NEP89 quenched the two films, and PET-MAD relaxed them, and then, with every mass set to 25 u, melted the middle of the stack at 5000 K, held it at 3200 K for 4.5 ps, cooled it to 1400 K in 9 ps and then to 100 K, and relaxed it. r²SCAN in our DFT code at 500 eV (PAW, Γ point, dipole correction) then relaxed it for up to 12 steps, towards 0.12 eV/Å. Atoms tagged 0 stayed where the potentials put them, and those tagged 2 moved as one body. The undoped stacks' and crystalline oxides' values were calculated beforehand in our DFT code, with the same PAW files. A threshold shift is the vacuum step of a blank, which is the same stack with a layer of HfO₂, less this stack's. The learned potential is poor for open 4f shells, so it melted La in place of Pm, and only the DFT relaxation tells the two apart. There Pm is trivalent, with its 4f electrons held in the core, so their levels are left out of the gap.", "check_against_measurements": "This method missed its check: for six elements, differences between mean shifts were 0.32 V off, where 0.25 was allowed and predicting no change gives 0.44. That supports a large change's direction, and not its size. The other quantities are unchecked. No measured shift was compared for Pm. No measured shift was compared for Sn.", "limits": "There is no silicon channel, gate metal or fixed charge, and the layer was put at the interface by hand. The potentials have no explicit long-range electrostatics. PET-MAD's energies favour large dipoles more than r²SCAN's do, so it probably exaggerates differences between layers. The slab's free faces can set its gap. The melt's height is fixed by an assumed volume for each oxide, which the added thickness mostly repeats.", "note": "This is one small glass. Its step scatters from glass to glass by 0.6 to 1.2 V, depending on the layer, so only the mean of many is a prediction. A state's shares are as our DFT code divides it among the atoms, and another division would give other shares.", "caution": "Some of these results are doubtful; see the notes after them.", "zero_of_the_shifts": "The blank only adds HfO₂ to HfO₂, which should shift nothing, yet its vacuum step lies 0.26 ± 0.05 V from that of the stack with no layer, for an unknown cause. So the zero of these shifts is unsure by about that much, and those from the blank were mostly more negative than the measured ones.", "threshold_shift_of_all_cells_V": {"mean": -0.425, "standard_error": 0.08, "cells": 123, "mean_from_the_stack_with_no_layer": -0.168}, "r2SCAN": {"vacuum_step_hafnia_less_silica_eV": -0.761, "slab_gap_eV": 3.0, "highest_filled_state_shares": {"Si": 0.0, "O": 0.94, "Hf": 0.04, "Pm": 0.02, "Sn": 0.01}, "lowest_empty_state_shares": {"Si": 0.0, "O": 0.51, "Hf": 0.16, "Pm": 0.01, "Sn": 0.32}, "threshold_shift_V": -1.156, "largest_force_left_eV_per_angstrom": 0.227, "dopants": {"Pm": {"effective_coordination_number": 5.49, "oxygen_bond_angstrom": 2.389, "share_of_its_oxygens_on_Si": 0.62, "share_of_its_oxygens_on_Hf": 0.56}, "Sn": {"effective_coordination_number": 5.04, "oxygen_bond_angstrom": 2.066, "share_of_its_oxygens_on_Si": 0.36, "share_of_its_oxygens_on_Hf": 0.73}}, "Si_O_Si_bridges": 36, "oxygens_on_one_Si": 24, "O_O_bonds": 0}, "structure_from_the_learned_potentials": {"cell_angstrom": [10.5, 10.5, 29.0], "elements": "Si Si O O Si O Si O O O O O Si O O O Si O O O O Si O O Si O O O O O Si O O O O O O Si O O Si O O O Si O O O O O O Si O Si O O O Si O Si Si O Si Si Si Si Si O Si O Si O O O O Hf O Hf O O Hf O O Hf Hf Hf O Hf Hf O Hf O O O O O O O O Hf Hf O O O Hf Hf O Hf O O O O O Hf O O Hf Hf O O O Hf O O O O O Hf O O O Hf Hf O O O O Hf Hf Hf O O O O O O O Pm Pm O O O O Sn Pm Pm O O O Sn Pm O Pm O O", "tags": "111011001010100101001111001110011000111011100111001000000111101000000110222122221111121121111222212122212212221121122211112111211122212211212121111111111111111111111", "positions_angstrom": [[0.383, 7.784, 10.92], [9.83, 3.407, 15.28], [9.602, 7.593, 9.923], [8.092, 8.083, 7.689], [0.194, 2.78, 9.052], [0.924, 6.325, 11.544], [3.524, 4.917, 7.714], [3.116, 3.634, 6.77], [1.714, 8.363, 10.258], [4.098, 6.416, 5.223], [2.038, 4.72, 13.127], [0.769, 2.7, 5.793], [10.383, 9.784, 13.141], [2.774, 8.664, 6.193], [2.64, 6.227, 7.355], [7.559, 1.75, 9.762], [5.498, 5.743, 5.855], [0.126, 4.064, 9.978], [1.29, 6.825, 5.267], [4.812, 10.078, 5.787], [4.763, 9.564, 10.382], [2.255, 6.187, 12.535], [8.203, 3.176, 15.232], [2.872, 0.957, 10.429], [6.309, 0.128, 5.981], [5.06, 5.32, 7.361], [1.723, 7.133, 16.086], [3.702, 6.218, 11.773], [3.442, 4.772, 9.296], [6.863, 2.955, 7.424], [2.055, 2.389, 6.75], [5.057, 1.646, 9.178], [1.852, 2.53, 12.047], [10.346, 6.828, 7.608], [1.585, 2.335, 8.308], [8.13, 5.674, 8.702], [0.492, 9.591, 14.612], [9.064, 9.149, 16.91], [5.764, 2.245, 11.887], [6.619, 6.899, 5.799], [1.425, 1.224, 11.175], [0.18, 1.51, 10.143], [6.064, 6.639, 10.329], [3.594, 10.123, 8.222], [2.75, 7.057, 5.962], [8.139, 5.706, 11.536], [6.593, 4.057, 10.254], [8.137, 10.005, 15.911], [6.418, 1.572, 5.222], [9.166, 7.465, 5.367], [8.464, 9.146, 18.44], [3.431, 10.082, 6.615], [10.021, 4.987, 5.856], [7.791, 7.989, 6.081], [2.642, 0.963, 6.252], [6.151, 4.342, 5.247], [6.517, 0.387, 7.566], [2.907, 7.484, 15.008], [10.082, 5.009, 14.921], [4.14, 0.31, 9.617], [7.084, 2.683, 11.031], [9.66, 3.036, 7.777], [7.276, 5.57, 10.156], [9.029, 7.041, 8.528], [10.364, 6.546, 5.997], [6.956, 3.012, 5.791], [6.589, 1.735, 8.451], [8.534, 3.008, 5.394], [9.867, 3.431, 6.202], [0.922, 0.166, 12.261], [7.629, 10.028, 14.31], [7.341, 9.453, 5.528], [5.901, 7.471, 23.772], [8.293, 9.22, 21.765], [3.093, 0.47, 23.72], [10.49, 6.141, 16.516], [5.572, 2.221, 21.961], [9.71, 0.467, 22.25], [5.9, 0.471, 23.773], [3.043, 9.222, 21.763], [1.799, 10.006, 16.072], [5.763, 2.861, 15.86], [8.11, 2.866, 12.27], [3.183, 2.315, 19.616], [4.568, 4.594, 15.459], [7.044, 9.22, 23.35], [3.492, 5.942, 18.542], [6.447, 2.288, 19.741], [4.459, 7.471, 22.246], [8.667, 5.204, 17.397], [3.579, 9.16, 19.455], [1.8, 1.303, 18.779], [3.02, 9.766, 17.666], [5.572, 5.72, 21.96], [3.043, 2.222, 21.763], [0.651, 0.467, 23.776], [3.043, 5.724, 21.763], [4.177, 3.109, 13.777], [8.341, 3.972, 23.724], [8.724, 5.706, 19.422], [1.796, 5.718, 23.35], [5.9, 3.972, 23.774], [0.321, 9.219, 21.963], [4.699, 7.589, 20.17], [7.046, 5.72, 23.351], [1.796, 2.218, 23.35], [3.352, 9.023, 15.216], [7.045, 2.22, 23.351], [0.651, 3.969, 23.778], [3.091, 3.97, 23.719], [9.568, 4.098, 20.2], [7.025, 6.922, 19.389], [8.292, 2.222, 21.766], [7.255, 3.783, 17.096], [4.216, 6.521, 14.897], [3.092, 7.471, 23.722], [9.708, 7.468, 22.251], [4.46, 3.972, 22.246], [4.035, 0.456, 20.228], [1.835, 3.849, 19.723], [6.524, 0.742, 14.369], [5.35, 5.678, 19.206], [0.32, 5.718, 21.964], [7.029, 4.322, 19.262], [0.293, 5.94, 18.511], [0.08, 9.695, 17.39], [0.32, 2.219, 21.966], [2.247, 2.83, 14.33], [4.684, 3.895, 20.176], [9.583, 7.495, 20.182], [0.652, 7.468, 23.775], [1.797, 9.217, 23.35], [9.708, 3.968, 22.251], [10.407, 3.052, 16.715], [8.342, 7.471, 23.725], [8.342, 0.469, 23.723], [6.853, 0.444, 20.186], [0.003, 9.102, 19.461], [4.46, 0.472, 22.248], [6.857, 9.018, 19.746], [5.571, 9.221, 21.96], [9.964, 0.316, 20.162], [8.292, 5.723, 21.766], [4.914, 2.049, 18.409], [6.144, 4.758, 13.927], [6.959, 8.629, 13.908], [7.695, 2.149, 18.141], [10.114, 4.289, 12.161], [5.014, 0.501, 16.645], [8.893, 10.423, 13.362], [2.612, 1.186, 15.483], [2.714, 4.064, 15.784], [5.628, 5.091, 17.194], [6.511, 2.724, 13.874], [6.214, 6.802, 12.836], [3.85, 3.604, 11.288], [1.78, 8.047, 19.654], [0.154, 2.676, 14.093], [10.198, 8.461, 12.23], [1.933, 5.842, 19.692], [3.818, 7.544, 9.753], [5.479, 9.383, 18.395], [10.313, 2.353, 18.903], [2.177, 7.42, 13.546], [9.3, 7.669, 16.35]]}, "structure_after_r2SCAN": {"cell_angstrom": [10.5, 10.5, 29.0], "elements": "Si Si O O Si O Si O O O O O Si O O O Si O O O O Si O O Si O O O O O Si O O O O O O Si O O Si O O O Si O O O O O O Si O Si O O O Si O Si Si O Si Si Si Si Si O Si O Si O O O O Hf O Hf O O Hf O O Hf Hf Hf O Hf Hf O Hf O O O O O O O O Hf Hf O O O Hf Hf O Hf O O O O O Hf O O Hf Hf O O O Hf O O O O O Hf O O O Hf Hf O O O O Hf Hf Hf O O O O O O O Pm Pm O O O O Sn Pm Pm O O O Sn Pm O Pm O O", "tags": "111011001010100101001111001110011000111011100111001000000111101000000110222122221111121121111222212122212212221121122211112111211122212211212121111111111111111111111", "positions_angstrom": [[0.422, 7.85, 10.807], [9.829, 3.629, 15.038], [9.593, 7.668, 9.882], [8.092, 8.083, 7.689], [0.203, 2.84, 9.038], [0.869, 6.376, 11.435], [3.524, 4.917, 7.714], [3.116, 3.634, 6.77], [1.766, 8.344, 10.107], [4.098, 6.416, 5.223], [1.762, 4.946, 13.255], [0.769, 2.7, 5.793], [10.414, 9.942, 13.002], [2.774, 8.664, 6.193], [2.64, 6.227, 7.355], [7.601, 1.76, 9.727], [5.498, 5.743, 5.855], [0.12, 4.161, 9.894], [1.29, 6.825, 5.267], [4.812, 10.078, 5.787], [4.72, 9.503, 10.376], [2.204, 6.221, 12.411], [8.3, 3.083, 15.203], [2.929, 1.034, 10.429], [6.309, 0.128, 5.981], [5.06, 5.32, 7.361], [1.77, 6.989, 15.675], [3.611, 6.02, 11.615], [3.458, 4.764, 9.279], [6.863, 2.955, 7.424], [2.055, 2.389, 6.75], [5.082, 1.624, 9.217], [1.914, 2.766, 11.882], [10.346, 6.828, 7.608], [1.585, 2.335, 8.308], [8.13, 5.674, 8.702], [0.469, 9.721, 14.486], [9.204, 9.272, 16.617], [5.881, 2.277, 11.888], [6.619, 6.899, 5.799], [1.478, 1.388, 11.134], [0.19, 1.598, 10.148], [6.059, 6.636, 10.358], [3.594, 10.123, 8.222], [2.75, 7.057, 5.962], [8.171, 5.743, 11.49], [6.608, 4.065, 10.228], [8.246, 10.114, 15.655], [6.418, 1.572, 5.222], [9.166, 7.465, 5.367], [8.556, 9.335, 18.137], [3.431, 10.082, 6.615], [10.021, 4.987, 5.856], [7.791, 7.989, 6.081], [2.642, 0.963, 6.252], [6.151, 4.342, 5.247], [6.517, 0.387, 7.566], [2.946, 7.568, 14.715], [9.759, 5.179, 14.486], [4.139, 0.275, 9.624], [7.172, 2.707, 10.989], [9.66, 3.036, 7.777], [7.278, 5.582, 10.14], [9.029, 7.041, 8.528], [10.364, 6.546, 5.997], [6.956, 3.012, 5.791], [6.589, 1.735, 8.451], [8.534, 3.008, 5.394], [9.867, 3.431, 6.202], [1.018, 0.363, 12.257], [7.671, 10.109, 14.102], [7.341, 9.453, 5.528], [5.94, 7.718, 23.415], [8.332, 9.467, 21.407], [3.132, 0.718, 23.362], [10.512, 6.125, 16.18], [5.611, 2.468, 21.604], [9.749, 0.714, 21.893], [5.94, 0.719, 23.415], [3.083, 9.469, 21.405], [1.88, 10.256, 15.803], [5.792, 2.95, 15.628], [8.24, 2.94, 12.183], [3.401, 2.61, 19.214], [4.66, 4.761, 15.207], [7.084, 9.467, 22.992], [3.534, 6.252, 18.186], [6.858, 2.428, 19.579], [4.498, 7.718, 21.888], [8.61, 5.366, 17.101], [3.634, 9.375, 19.13], [2.111, 1.858, 18.022], [3.049, 10.037, 17.401], [5.611, 5.967, 21.603], [3.082, 2.469, 21.406], [0.69, 0.715, 23.418], [3.082, 5.971, 21.406], [4.118, 3.532, 13.468], [8.38, 4.219, 23.367], [8.773, 5.916, 19.095], [1.836, 5.965, 22.993], [5.94, 4.219, 23.416], [0.361, 9.467, 21.605], [4.806, 7.844, 19.821], [7.085, 5.967, 22.993], [1.835, 2.466, 22.993], [3.324, 9.091, 15.062], [7.085, 2.467, 22.993], [0.69, 4.216, 23.421], [3.131, 4.218, 23.361], [9.615, 4.284, 19.852], [7.086, 7.124, 19.019], [8.332, 2.469, 21.408], [7.264, 3.911, 16.956], [4.31, 6.657, 14.572], [3.132, 7.718, 23.364], [9.748, 7.716, 21.893], [4.499, 4.219, 21.889], [4.01, 0.708, 19.848], [1.891, 4.08, 19.431], [6.542, 0.802, 14.23], [5.381, 5.915, 18.884], [0.36, 5.966, 21.606], [7.052, 4.546, 19.024], [0.315, 6.127, 18.196], [0.181, 9.896, 17.12], [0.36, 2.466, 21.608], [2.293, 3.069, 14.183], [4.615, 4.246, 19.837], [9.627, 7.716, 19.849], [0.692, 7.716, 23.418], [1.837, 9.465, 22.992], [9.748, 4.216, 21.894], [10.631, 3.751, 16.425], [8.381, 7.718, 23.368], [8.381, 0.716, 23.366], [6.944, 0.562, 19.932], [0.046, 9.342, 19.167], [4.5, 0.719, 21.89], [6.888, 9.167, 19.347], [5.61, 9.469, 21.602], [10.187, 0.654, 19.776], [8.332, 5.97, 21.408], [5.291, 2.315, 18.197], [6.384, 4.819, 13.848], [7.054, 8.696, 13.69], [8.127, 2.42, 18.039], [10.158, 4.401, 12.062], [4.967, 0.787, 16.414], [8.907, 10.564, 13.132], [2.838, 1.327, 15.122], [2.9, 4.126, 15.711], [5.682, 5.263, 16.932], [6.737, 2.791, 13.778], [6.394, 6.815, 12.766], [3.992, 3.54, 11.128], [1.825, 8.283, 19.306], [0.191, 2.801, 13.957], [10.309, 8.626, 12.083], [1.981, 6.065, 19.324], [3.831, 7.476, 9.797], [5.532, 9.65, 18.031], [10.594, 2.702, 18.547], [2.329, 7.62, 13.199], [9.44, 7.775, 16.129]]}, "notes_on_the_results": {"known_limit": "Where our DFT code holds a lanthanide's 4f shell in the core, it uses pslibrary's PAW files with an added f projector. That projector was set by agreement with VASP, so a repeat in VASP isn't wholly independent. "}, "run_times": ["melt and quench of 2 cells with the learned potential PET-MAD, 64 runs (165 atoms): 2,199 to 6,314 s each on 4 vCPUs (AMD EPYC, Intel Xeon).", "r²SCAN relaxation in our DFT code, 126 runs (165 atoms): 157 to 1,215 s each on 16 vCPUs (AMD EPYC, Intel Xeon).", "HSE06 single point in our DFT code, 4 runs (165 atoms): 413 to 1,012 s each on 16 vCPUs (AMD EPYC, Intel Xeon)."]}